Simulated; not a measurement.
{"formula": "YAg2F5", "space_group": "Pnma", "property": "spin–orbit splittings at the band edges", "method": {"name": "r²SCAN with spin–orbit coupling", "program": "dft", "known_error": "In our tests on 11 semiconductors with no atom heavier than tellurium, r²SCAN's split-off energies were typically 5% under the measured ones (in Carrier and Wei, arXiv:cond-mat/0403409), while its gaps are usually too narrow, and its spin splittings have had only one test against measurement (Sakano et al., arXiv:1205.3005)."}, "notes": ["The bands, and so the gap, were made self-consistent with spin–orbit coupling, with no atom moved.", "The crystal has an inversion, which with time reversal keeps every level twofold, so no band's spins are split.", "The remaining notes are on the crystal's structure and ground state.", "r²SCAN puts Cu's and Ag's filled d levels too high, so such a compound's gap is typically 1 to 2 eV too narrow, and can close."], "structure": {"cell": {"a": 10.025, "b": 7.125, "c": 6.195}, "sites": [["Ag", "8d", 0.1693, 0.0053, 0.0419], ["Y", "4c", 0.0064, 0.25, 0.5733], ["F", "4c", 0.0093, 0.25, 0.9289], ["F", "4c", 0.1779, 0.25, 0.3572], ["F", "4c", 0.2923, 0.25, 0.8221], ["F", "8d", 0.082, 0.5377, 0.6546]], "relaxed_in": "r²SCAN", "starting_structure": "a calculated one from the Alexandria database"}, "values": {"r²SCAN_gap_without_the_coupling_eV": 2.3, "r²SCAN_gap_with_the_coupling_eV": 2.19, "valence_top_at": "Γ", "conduction_bottom_at": "Γ", "valence_spin_splitting_meV": 0, "valence_spin_splitting_coefficient_α_eV_Å": 0, "conduction_spin_splitting_meV": 0, "conduction_spin_splitting_coefficient_α_eV_Å": 0}, "ground_state": {"method": "r²SCAN", "program": "dft", "energy_above_hull_meV_per_atom": 37, "magnetic_order": "none"}, "notes_on_the_results": {"notes": ["Without the coupling, neither edge is a threefold level that lies clear of the other bands, so no split-off energy is given."]}, "run_times": {"this_property": ["r²SCAN+SOC single point with band energies (32 atoms, 24 k-points, with a search for the band edges over many further k-points): 30 s on 16 vCPUs (AMD EPYC)."]}}